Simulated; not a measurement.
{"formula": "C3H9Cl2CuNO2", "space_group": "P2_1/c", "property": "magnetic ordering temperature, exchange couplings and magnons", "method": {"name": "r²SCAN+rVV10 fit to collinear orders' energies, with a classical Monte Carlo", "program": "The DFT code and UppASD 6.0.2", "known_error": "Our tests had too few crystals with such spins to give its error."}, "notes": ["These values belong to the calculated collinear order, which may well not be the real one, and another order would have others.", "The couplings are from the energies of collinear orders, with the relaxed crystal held. 13 runs were made, in cells of up to 144 atoms. The k-meshes have 6 to 12 points.", "This fit gave KCuF₃ five times its measured temperature, so with spins on Cu its temperatures may be far too high.", "The Curie–Weiss temperature is much rougher than an ordering temperature, and can have the wrong sign where couplings compete.", "A coupling's neighbours are the number of such pairs that an atom of its first site has, on average.", "With the same couplings, quantum spins S would have mean-field and Curie–Weiss temperatures (S + 1)/S times as large as these classical ones.", "The remaining notes are on the crystal's structure and ground state.", "r²SCAN binds monovalent Cu in oxides too weakly against divalent Cu and the metal, by about 0.1 eV for each Cu atom in our test against measurement. So it makes Cu₂O unstable against CuO and Cu, though the real one is stable. r²SCAN binds monovalent Cu in halides too weakly against divalent Cu and the metal, by 0.3 to 0.5 eV for each Cu atom in our tests against measurement. So it makes the real CuCl, CuBr and CuI unstable, and halides with less Cu too stable.", "Without a U, the gap in r²SCAN+rVV10 of a compound with moments on an open d shell can be several times too narrow.", "r²SCAN+rVV10 can choose the wrong magnetic order, or give one to a crystal that really has none."], "caution": "Some of these results are doubtful; see the notes after them.", "values": {"curie_temperature_K": 1.1, "mean_field_temperature_K": 2.8, "curie_weiss_temperature_K": 2.8, "model_keeps_the_order": true, "magnon_bandwidth_meV": 2.9, "mean_spins_with_what_they_induce_μB": {"Cu": 1.0}, "chief_couplings": [{"pair": "Cu–Cu", "distance_Å": 3.69, "neighbours": 2, "J_meV": 0.2}, {"pair": "Cu–Cu", "distance_Å": 6.8, "neighbours": 2, "J_meV": 0.16}]}, "structure": {"cell": {"a": 9.053, "b": 12.32, "c": 6.827, "beta": 98.66}, "sites": [["N", "4e", 0.1535, 0.054, 0.0927], ["H", "4e", -0.0057, 0.1085, 0.2629], ["H", "4e", 0.0403, 0.1853, 0.9488], ["H", "4e", 0.1136, 0.002, 0.371], ["H", "4e", 0.1592, 0.1125, 0.8072], ["H", "4e", 0.1833, 0.1364, 0.3634], ["H", "4e", 0.2246, 0.5981, 0.68], ["H", "4e", 0.2387, 0.1997, 0.0017], ["H", "4e", 0.4798, 0.5199, 0.2398], ["H", "4e", 0.4744, 0.1157, 0.3895], ["Cu", "4e", 0.3733, 0.6929, 0.3544], ["C", "4e", 0.1079, 0.0764, 0.2839], ["C", "4e", 0.147, 0.1434, 0.9532], ["C", "4e", 0.2209, 0.5377, 0.5623], ["O", "4e", 0.2765, 0.556, 0.4073], ["O", "4e", 0.4823, 0.0941, 0.2528], ["Cl", "4e", 0.2137, 0.7045, -0.0037], ["Cl", "4e", 0.4675, 0.1667, 0.688]], "relaxed_in": "r²SCAN+rVV10", "starting_structure": "a measured one from the Crystallography Open Database"}, "ground_state": {"method": "r²SCAN+rVV10", "program": "dft", "energy_above_hull_meV_per_atom": 152, "magnetic_order": "ferromagnetic", "kind_of_order_is_decided_in_this_method": false}, "notes_on_the_results": {"notes": ["They are fitted to E = −Σ J e·e over pairs of unit vectors, so a positive J favours parallel spins. There are 6 couplings, out to 8.7 Å, which take in those of longer bonds. Of the couplings, 4 are too small to tell from none, and taken as none. The fit misses the energies by 0.04 meV per spin, where those energies span 0.76 meV per spin. So large a misfit could hide weak couplings that matter, so the results are rough.", "All of one atom's couplings add up to: Cu +0.71 meV.", "In the model this order is stable against every small turn, so no spiral, canting or other order lies lower.", "In one direction its order has next to no stiffness, since its layers or chains are hardly coupled or since couplings cancel, and a lone layer or chain of such spins never quite orders. So the Monte Carlo's figure is only an estimate: the temperature at which the order spreads across the finite sample that was simulated, or across one of its layers. Whether and where the real crystal orders would depend on its anisotropy and on quantum fluctuations, which are left out.", "The magnons are from linear spin-wave theory without anisotropy, and some spins twist almost freely, at least in one direction, so no stiffness is given for the long waves.", "The remaining notes are on the crystal's structure and ground state.", "Its volume ends 6% smaller than in the measured structure from which it began. The calculation leaves out thermal and zero-point expansion.", "The magnetic order is undecided, since the lowest states are too close to rank with confidence."]}, "run_times": {"this_property": ["r²SCAN+rVV10 single point, 13 runs (spin-polarised): from 19 s (72 atoms, 12 k-points) to 32 s (144 atoms, 6 k-points) on 16 vCPUs (AMD EPYC), summing to 5.6 min.", "UppASD, classical Heisenberg Monte Carlo temperature scan with the model's ground state and spin waves (4 spins and 8 couplings per cell, supercells of some thousands of spins): 36 s on 16 vCPUs (AMD EPYC).", "Together these used 99 vCPU-minutes."]}}